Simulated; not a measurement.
{"material": "amorphous SiO₂/largely crystalline HfO₂ with an oxide layer of 75% La and 25% Tc", "family": "dipole layers between amorphous silica and largely crystalline hafnia", "design": {"dopant": "La", "codopant": "Tc", "share": 25}, "added_cations_1e14_per_cm2": {"La": 5.44, "Tc": 1.81}, "method": "Learned potentials made this structure. NEP89 quenched the two films, and PET-MAD relaxed them, and then, with every mass set to 25 u, melted the middle of the stack at 5000 K, held it at 3200 K for 4.5 ps, cooled it to 1400 K in 9 ps and then to 100 K, and relaxed it. r²SCAN at 500 eV (PAW, Γ point, dipole correction) then relaxed it for up to 12 steps, towards 0.12 eV/Å. Atoms tagged 0 stayed where the potentials put them, and those tagged 2 moved as one body. The undoped stacks' and crystalline oxides' values were calculated beforehand in the DFT code, with the same PAW files. A threshold shift is the vacuum step of a blank, which is the same stack with a layer of HfO₂, less this stack's. In trials with Tc alone, no chain of bonds joined the silica to the hafnia in 8 of 11 cells. The shift of such a cell is that of two separate faces with the oxide between them, and not of a bonded gate stack.", "check_against_measurements": "This method missed its check: for six elements, differences between mean shifts were 0.32 V off, where 0.25 was allowed and predicting no change gives 0.44. That supports a large change's direction, and not its size. The other quantities are unchecked. No measured shift was compared for Tc.", "limits": "There is no silicon channel, gate metal or fixed charge, and the layer was put at the interface by hand. The potentials have no explicit long-range electrostatics. PET-MAD's energies favour large dipoles more than r²SCAN's do, so it probably exaggerates differences between layers. The slab's free faces can set its gap. The melt's height is fixed by an assumed volume for each oxide, which the added thickness mostly repeats.", "note": "This is one small glass. Its step scatters from glass to glass by 0.6 to 1.2 V, depending on the layer, so only the mean of many is a prediction. A state's shares are as the DFT code divides it among the atoms, and another division would give other shares.", "zero_of_the_shifts": "The blank only adds HfO₂ to HfO₂, which should shift nothing, yet its vacuum step lies 0.26 ± 0.05 V from that of the stack with no layer, for an unknown cause. So the zero of these shifts is unsure by about that much, and those from the blank were mostly more negative than the measured ones.", "threshold_shift_of_all_cells_V": {"mean": -0.511, "standard_error": 0.071, "cells": 113, "mean_from_the_stack_with_no_layer": -0.247}, "r2SCAN": {"vacuum_step_hafnia_less_silica_eV": -1.363, "slab_gap_eV": 1.541, "highest_filled_state_shares": {"O": 0.94, "Si": 0.02, "Hf": 0.01, "La": 0.03, "Tc": 0.0}, "lowest_empty_state_shares": {"O": 0.49, "Si": 0.01, "Hf": 0.0, "La": 0.01, "Tc": 0.49}, "threshold_shift_V": -0.462, "largest_force_left_eV_per_angstrom": 0.047, "dopants": {"La": {"effective_coordination_number": 5.18, "oxygen_bond_angstrom": 2.405, "share_of_its_oxygens_on_Si": 0.35, "share_of_its_oxygens_on_Hf": 0.46}, "Tc": {"effective_coordination_number": 3.96, "oxygen_bond_angstrom": 1.722, "share_of_its_oxygens_on_Si": 0.12, "share_of_its_oxygens_on_Hf": 0.0}}, "Si_O_Si_bridges": 43, "oxygens_on_one_Si": 10, "O_O_bonds": 0}, "structure_from_the_learned_potentials": {"cell_angstrom": [10.5, 10.5, 30.0], "elements": "O Si O O O O O O Si Si O O O Si O O O Si O O Si O O O Si Si O Si Si Si Si O O O O O O Si Si O Si O Si O O O O O Si Si O O O Si O O O Si O O Si O Si O O Si Si O O O O O Hf O O O Hf O O O O O O O O O Hf O Hf O O O O O O O Hf O O O O O Hf O Hf O O O Hf O Hf Hf Hf O O O Hf O Hf Hf O O O Hf Hf O Hf O Hf O O Hf O O O Hf O Hf Hf Hf O Hf O O O La O La O Tc Tc O O O O O O O O O O La O La La O La O", "tags": "110000110001111101010001101100011000100010010101110001001001010101101000212111222211222212122122111221111212222212121111211221222122111112122111111111111111111111111111", "positions_angstrom": [[0.658, 2.782, 10.019], [0.703, 1.291, 9.31], [7.84, 9.416, 5.671], [8.157, 5.403, 7.46], [1.144, 0.239, 5.918], [3.814, 4.537, 5.658], [7.835, 8.998, 10.033], [6.797, 0.922, 9.7], [5.002, 1.686, 6.193], [2.759, 5.348, 6.621], [5.724, 2.92, 5.447], [3.804, 0.59, 15.767], [5.319, 9.398, 10.456], [5.397, 9.142, 12.068], [8.788, 6.872, 11.682], [6.672, 4.616, 14.706], [7.448, 3.324, 8.969], [9.107, 5.261, 11.466], [1.737, 1.59, 8.04], [6.934, 8.671, 12.42], [8.158, 5.497, 5.833], [0.932, 2.723, 5.72], [3.029, 6.828, 6.039], [9.095, 5.036, 9.86], [1.321, 3.587, 11.283], [9.995, 9.21, 8.723], [10.393, 8.545, 10.169], [3.575, 2.157, 16.201], [6.322, 9.556, 6.237], [4.019, 7.942, 6.655], [8.679, 4.283, 8.511], [5.039, 5.518, 10.071], [1.565, 2.658, 12.565], [1.177, 5.092, 6.52], [6.14, 9.698, 7.855], [0.122, 8.522, 5.675], [1.065, 0.37, 10.639], [4.744, 5.787, 8.517], [5.435, 4.437, 5.902], [9.903, 0.354, 8.773], [6.704, 3.853, 13.26], [5.652, 0.36, 5.577], [0.051, 3.935, 6.298], [5.315, 4.251, 12.369], [9.838, 3.474, 7.692], [5.057, 2.905, 10.112], [8.956, 8.503, 7.711], [4.911, 10.336, 13.021], [0.479, 9.495, 11.395], [6.188, 2.306, 9.107], [4.578, 7.365, 8.092], [5.369, 8.294, 5.823], [9.338, 4.465, 5.344], [8.333, 8.448, 11.551], [8.583, 6.984, 5.433], [2.973, 9.179, 6.564], [0.593, 10.154, 17.061], [1.333, 9.26, 6.521], [5.412, 1.902, 7.738], [2.866, 4.218, 11.025], [9.041, 8.372, 6.089], [0.184, 4.737, 11.796], [1.845, 1.586, 6.42], [2.918, 2.795, 14.876], [5.596, 4.886, 7.464], [4.532, 4.202, 10.952], [6.528, 9.847, 9.448], [3.397, 1.702, 6.01], [1.734, 9.224, 12.352], [3.217, 5.222, 8.204], [0.969, 8.95, 8.078], [6.674, 5.241, 5.203], [6.535, 7.846, 24.37], [4.369, 7.886, 18.661], [10.492, 6.107, 24.744], [9.282, 2.615, 21.132], [0.276, 7.677, 20.527], [7.84, 2.909, 17.221], [2.434, 9.604, 24.791], [5.238, 9.595, 24.74], [2.752, 4.348, 22.967], [0.033, 4.359, 22.78], [4.031, 2.498, 21.193], [10.301, 3.311, 15.122], [2.434, 6.098, 24.785], [8.008, 0.849, 22.98], [6.534, 0.846, 24.367], [7.68, 9.6, 24.797], [2.968, 2.333, 19.473], [0.039, 0.85, 22.784], [4.139, 6.183, 21.098], [10.484, 2.611, 24.735], [2.758, 0.848, 22.976], [6.932, 0.694, 19.083], [5.289, 7.84, 22.782], [8.011, 7.853, 22.986], [8.145, 9.613, 19.559], [1.836, 0.528, 19.867], [1.611, 8.196, 19.208], [5.281, 4.345, 22.774], [2.428, 2.602, 24.786], [6.848, 8.068, 18.963], [0.114, 1.03, 20.625], [7.454, 6.144, 17.268], [7.824, 2.573, 19.226], [0.041, 7.864, 22.791], [4.332, 0.899, 19.054], [8.005, 4.354, 22.974], [3.872, 6.097, 23.257], [7.675, 2.6, 24.786], [9.123, 6.103, 23.27], [1.284, 4.352, 24.364], [5.322, 4.408, 20.607], [5.287, 0.842, 22.779], [9.67, 9.642, 21.022], [5.237, 6.091, 24.736], [7.992, 6.116, 19.255], [5.056, 2.757, 16.507], [5.321, 7.865, 20.618], [6.382, 4.337, 16.659], [5.233, 2.598, 24.733], [6.493, 2.604, 20.772], [10.282, 8.201, 15.235], [1.29, 7.853, 24.374], [1.285, 0.852, 24.369], [9.221, 4.389, 19.102], [3.874, 9.599, 23.263], [7.68, 6.096, 24.795], [9.118, 2.604, 23.26], [9.294, 6.126, 21.127], [10.49, 9.611, 24.755], [3.868, 2.599, 23.256], [1.494, 6.774, 13.091], [5.838, 8.946, 16.015], [3.835, 4.153, 19.238], [5.523, 0.731, 20.67], [1.072, 2.928, 19.953], [6.53, 4.347, 24.362], [5.85, 7.48, 17.235], [9.127, 9.603, 23.274], [2.759, 7.851, 22.979], [10.447, 4.418, 20.714], [4.213, 9.548, 21.107], [6.592, 6.144, 20.682], [9.388, 0.952, 19.062], [1.403, 4.514, 14.417], [1.23, 5.86, 20.291], [2.903, 9.788, 18.154], [2.715, 8.704, 14.782], [10.208, 9.842, 15.611], [2.94, 7.554, 13.543], [9.492, 9.453, 12.188], [9.303, 7.806, 19.169], [4.275, 7.915, 12.336], [1.376, 4.925, 16.829], [6.686, 2.276, 13.575], [6.593, 4.332, 18.95], [0.466, 0.302, 14.404], [3.638, 6.252, 14.372], [6.802, 9.534, 21.014], [4.855, 5.763, 16.92], [2.664, 0.816, 13.405], [8.009, 4.419, 12.33], [6.188, 0.581, 15.078], [2.712, 5.989, 18.342], [8.576, 10.337, 15.849], [10.452, 3.076, 17.172], [2.501, 2.17, 17.45]]}, "structure_after_r2SCAN": {"cell_angstrom": [10.5, 10.5, 30.0], "elements": "O Si O O O O O O Si Si O O O Si O O O Si O O Si O O O Si Si O Si Si Si Si O O O O O O Si Si O Si O Si O O O O O Si Si O O O Si O O O Si O O Si O Si O O Si Si O O O O O Hf O O O Hf O O O O O O O O O Hf O Hf O O O O O O O Hf O O O O O Hf O Hf O O O Hf O Hf Hf Hf O O O Hf O Hf Hf O O O Hf Hf O Hf O Hf O O Hf O O O Hf O Hf Hf Hf O Hf O O O La O La O Tc Tc O O O O O O O O O O La O La La O La O", "tags": "110000110001111101010001101100011000100010010101110001001001010101101000212111222211222212122122111221111212222212121111211221222122111112122111111111111111111111111111", "positions_angstrom": [[0.623, 2.806, 9.956], [0.689, 1.303, 9.293], [7.84, 9.416, 5.671], [8.157, 5.403, 7.46], [1.144, 0.239, 5.918], [3.814, 4.537, 5.658], [7.877, 9.033, 10.003], [6.812, 0.933, 9.694], [5.002, 1.686, 6.193], [2.759, 5.348, 6.621], [5.724, 2.92, 5.447], [3.836, 0.705, 15.537], [5.338, 9.396, 10.408], [5.416, 9.19, 12.025], [8.817, 6.915, 11.65], [6.757, 4.72, 14.495], [7.448, 3.324, 8.969], [9.14, 5.319, 11.389], [1.737, 1.59, 8.04], [6.946, 8.695, 12.378], [8.158, 5.497, 5.833], [0.932, 2.723, 5.72], [3.029, 6.828, 6.039], [9.135, 5.107, 9.79], [1.313, 3.621, 11.192], [9.995, 9.21, 8.723], [10.422, 8.546, 10.159], [3.64, 2.282, 15.941], [6.322, 9.556, 6.237], [4.019, 7.942, 6.655], [8.679, 4.283, 8.511], [5.058, 5.531, 10.06], [1.54, 2.685, 12.453], [1.177, 5.092, 6.52], [6.14, 9.698, 7.855], [0.122, 8.522, 5.675], [1.074, 0.398, 10.62], [4.744, 5.787, 8.517], [5.435, 4.437, 5.902], [9.903, 0.354, 8.773], [6.75, 3.897, 13.1], [5.652, 0.36, 5.577], [0.051, 3.935, 6.298], [5.305, 4.263, 12.313], [9.838, 3.474, 7.692], [5.037, 2.905, 10.079], [8.956, 8.503, 7.711], [4.959, 10.44, 12.908], [0.494, 9.517, 11.363], [6.19, 2.306, 9.1], [4.578, 7.365, 8.092], [5.369, 8.294, 5.823], [9.338, 4.465, 5.344], [8.347, 8.482, 11.527], [8.583, 6.984, 5.433], [2.973, 9.179, 6.564], [0.65, 10.073, 16.835], [1.333, 9.26, 6.521], [5.412, 1.902, 7.738], [2.865, 4.244, 10.959], [9.041, 8.372, 6.089], [0.213, 4.797, 11.705], [1.845, 1.586, 6.42], [3.031, 2.928, 14.604], [5.596, 4.886, 7.464], [4.525, 4.214, 10.906], [6.551, 9.861, 9.431], [3.397, 1.702, 6.01], [1.781, 9.242, 12.28], [3.217, 5.222, 8.204], [0.969, 8.95, 8.078], [6.674, 5.241, 5.203], [6.617, 7.964, 24.017], [4.452, 8.009, 18.32], [10.573, 6.225, 24.39], [9.339, 2.731, 20.778], [0.346, 7.795, 20.181], [7.9, 2.977, 16.919], [2.515, 9.722, 24.438], [5.32, 9.713, 24.387], [2.834, 4.466, 22.614], [0.114, 4.477, 22.427], [4.108, 2.614, 20.849], [10.327, 3.427, 14.832], [2.516, 6.216, 24.431], [8.089, 0.967, 22.626], [6.615, 0.965, 24.014], [7.761, 9.718, 24.443], [3.033, 2.449, 19.153], [0.12, 0.968, 22.43], [4.214, 6.304, 20.741], [10.565, 2.729, 24.381], [2.839, 0.966, 22.622], [7.009, 0.806, 18.745], [5.37, 7.958, 22.428], [8.092, 7.971, 22.632], [8.224, 9.724, 19.206], [1.913, 0.646, 19.538], [1.708, 8.297, 18.902], [5.363, 4.463, 22.421], [2.509, 2.721, 24.432], [6.936, 8.178, 18.619], [0.191, 1.143, 20.277], [7.534, 6.238, 16.94], [7.908, 2.673, 18.936], [0.122, 7.982, 22.438], [4.413, 1.032, 18.708], [8.086, 4.472, 22.62], [3.954, 6.216, 22.904], [7.756, 2.718, 24.432], [9.204, 6.221, 22.916], [1.366, 4.47, 24.01], [5.39, 4.524, 20.265], [5.369, 0.96, 22.426], [9.746, 9.752, 20.665], [5.318, 6.209, 24.382], [8.078, 6.238, 18.915], [5.126, 2.847, 16.265], [5.4, 7.979, 20.268], [6.454, 4.429, 16.422], [5.314, 2.716, 24.379], [6.563, 2.708, 20.449], [10.214, 8.239, 14.946], [1.372, 7.971, 24.02], [1.366, 0.97, 24.015], [9.304, 4.499, 18.746], [3.955, 9.717, 22.909], [7.761, 6.214, 24.441], [9.199, 2.722, 22.907], [9.355, 6.238, 20.774], [10.571, 9.729, 24.401], [3.95, 2.717, 22.902], [1.475, 6.853, 12.974], [5.852, 9.031, 15.691], [3.917, 4.258, 18.903], [5.599, 0.84, 20.321], [1.137, 3.035, 19.632], [6.612, 4.466, 24.009], [5.927, 7.573, 16.906], [9.208, 9.722, 22.921], [2.84, 7.969, 22.625], [10.515, 4.538, 20.366], [4.296, 9.668, 20.75], [6.665, 6.267, 20.331], [9.476, 1.071, 18.713], [1.463, 4.634, 14.202], [1.292, 5.971, 19.957], [2.999, 9.888, 17.834], [2.644, 8.804, 14.732], [10.218, 9.858, 15.405], [2.89, 7.678, 13.468], [9.513, 9.489, 12.155], [9.395, 7.914, 18.807], [4.272, 7.994, 12.299], [1.411, 5.016, 16.558], [6.786, 2.327, 13.403], [6.691, 4.434, 18.649], [0.45, 0.374, 14.227], [3.59, 6.367, 14.293], [6.892, 9.647, 20.665], [4.925, 5.857, 16.654], [2.709, 0.881, 13.262], [8.017, 4.446, 12.152], [6.282, 0.726, 14.961], [2.788, 6.106, 18.031], [8.605, 10.387, 15.738], [10.484, 3.163, 16.88], [2.533, 2.298, 17.15]]}, "run_times": ["melt and quench of 2 cells with the learned potential PET-MAD, 64 runs (168 atoms): 2,134 to 11,784 s each on 4 vCPUs (AMD EPYC, Intel Xeon).", "r²SCAN relaxation, 128 runs (168 atoms): 155 to 1,141 s each on 16 vCPUs (AMD EPYC, Intel Xeon).", "HSE06 single point, 4 runs (168 atoms): 984 to 2,833 s each on 16 vCPUs (AMD EPYC, Intel Xeon)."]}